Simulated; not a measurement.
{"formula": "C30H18O6", "space_group": "P-1", "property": "relaxed structure and formation energy", "method": {"name": "r²SCAN+rVV10", "program": "dft", "known_error": "On molecular and organic crystals with hydrogen in our tests, none with a Hubbard U, it put 14 formation energies 0.1 eV per atom below their measured enthalpies, and made volumes 5% too small, on average. Its competing phases and elements may have used any of our builds. Put on one zero, their energies agreed within 0.13 meV per atom in nine of ten, but about one magnetic run in fifty ended in another state."}, "notes": ["The hull is built from a list of measured and predicted phases of these elements, in the same method. Most of those were relaxed by a learned potential and then loosely by DFT, which in a few left the potential's cell as it was.", "The formation energy leaves out zero-point energy, which matters with so much hydrogen.", "The cohesive energy is relative to free atoms, and not to free molecules.", "An organic compound can lie far above the hull and still keep, since its bonds change only over high barriers.", "The groups are judged by their atoms' distances, and leave out bonds to metals.", "A label such as C1 counts that element's sites, in the structure's order.", "The formation energy is relative to graphite, H₂ molecules and O₂ molecules.", "Our list of phases has no other structure of this formula, so none was compared.", "In a crystal of molecules, the gap in r²SCAN+rVV10 was typically 35 to 45% narrower than by G₀W₀ in our tests."], "values": {"formation_energy_eV_per_atom": -0.063, "energy_above_hull_meV_per_atom": 328, "cohesive_energy_eV_per_atom": 5.44, "band_gap_eV": 2.3, "gap_is_direct": false, "least_direct_gap_eV": 2.32, "density_g_per_cm3": 1.51, "volume_Å3_per_atom": 9.64, "magnetic_order": "none", "covalent_groups_of_non_metals_per_formula_unit": {"C30H18O6": 1}, "dimensions_of_bonding": 0, "is_polar": false, "nearest_neighbours_Å": {"C–H": 1.08, "C–C": 1.36, "C–O": 1.36}, "neighbours": {"C1, C4 and C5": "3 C at 1.41 to 1.47 Å", "C2, C6 and C14": "1 H at 1.08 Å, 1 O at 1.36 Å and 1 C at 1.36 Å (O–C–C 110°)", "C3, C9 and C10": "2 C at 1.36 to 1.47 Å and 1 O at 1.37 Å", "C7, C8, C11, C12, C13 and C15": "1 H at 1.08 Å and 2 C at 1.36 to 1.43 Å (C–C–C 106 to 107°)", "H1, H2, H3, H4, H5, H6, H7, H8 and H9": "1 C at 1.08 Å", "O1, O2 and O3": "2 C at 1.36 to 1.37 Å (107° apart)"}, "lowest_mixture_of_other_formulas": [{"formula": "C", "share_of_atoms": 0.528}, {"formula": "H2O", "space_group": "R-3", "share_of_atoms": 0.333, "formation_energy_eV_per_atom": -1.067, "structure_is_from": "the Materials Project"}, {"formula": "CH4", "space_group": "I-43m", "share_of_atoms": 0.139, "formation_energy_eV_per_atom": -0.258, "structure_is_from": "the Materials Project"}], "energy_above_that_mixture_meV_per_atom": 328}, "structure": {"cell": {"a": 5.646, "b": 9.454, "c": 10.994, "alpha": 107.21, "beta": 99.81, "gamma": 105.31}, "sites": [["C", "2i", 0.0328, 0.3681, 0.4124], ["C", "2i", 0.0647, 0.9839, 0.8533], ["C", "2i", 0.0664, 0.2307, 0.3236], ["C", "2i", 0.1037, 0.5465, 0.638], ["C", "2i", 0.1363, 0.4159, 0.5496], ["C", "2i", 0.1516, 0.6583, 0.9824], ["C", "2i", 0.1794, 0.178, 0.6129], ["C", "2i", 0.1873, 0.0443, 0.1975], ["C", "2i", 0.1942, 0.5858, 0.7803], ["C", "2i", 0.2652, 0.3196, 0.5992], ["C", "2i", 0.2719, 0.1823, 0.3128], ["C", "2i", 0.3916, 0.6516, 0.9938], ["C", "2i", 0.3992, 0.1381, 0.6526], ["C", "2i", 0.3964, 0.7413, 0.3384], ["C", "2i", 0.4192, 0.604, 0.8628], ["H", "2i", -0.017, 0.1076, 0.5932], ["H", "2i", 0.0418, 0.6836, 0.0522], ["H", "2i", 0.2094, 0.0733, 0.938], ["H", "2i", 0.1932, 0.7156, 0.3095], ["H", "2i", 0.3, 0.9767, 0.156], ["H", "2i", 0.4029, 0.0332, 0.6718], ["H", "2i", 0.4625, 0.2413, 0.3776], ["H", "2i", 0.4136, 0.4105, 0.1666], ["H", "2i", 0.4703, 0.3241, 0.9154], ["O", "2i", 0.0281, 0.6181, 0.8536], ["O", "2i", 0.142, 0.8721, 0.7778], ["O", "2i", 0.4744, 0.6293, 0.3707]], "relaxed_in": "r²SCAN+rVV10", "before_relaxation": {"source": "a measured one from the Crystallography Open Database", "space_group": "P-1", "cell": {"a": 5.765, "b": 9.629, "c": 11.29, "alpha": 108.22, "beta": 100.96, "gamma": 104.09}, "sites": [["C", "2i", 0.0325, 0.3697, 0.4124], ["C", "2i", 0.0628, 0.9823, 0.8507], ["C", "2i", 0.068, 0.2326, 0.323], ["C", "2i", 0.1004, 0.5444, 0.636], ["C", "2i", 0.1325, 0.4148, 0.548], ["C", "2i", 0.1567, 0.6543, 0.9763], ["C", "2i", 0.1768, 0.1833, 0.6116], ["C", "2i", 0.1842, 0.0482, 0.1968], ["C", "2i", 0.1952, 0.5849, 0.7778], ["C", "2i", 0.262, 0.3186, 0.5964], ["C", "2i", 0.27, 0.1874, 0.3103], ["C", "2i", 0.3917, 0.6509, 0.9879], ["C", "2i", 0.3963, 0.1431, 0.6536], ["C", "2i", 0.4074, 0.7439, 0.3398], ["C", "2i", 0.4177, 0.6055, 0.8586], ["H", "2i", 0.0078, 0.1263, 0.5976], ["H", "2i", 0.0884, 0.6813, 0.0472], ["H", "2i", 0.1681, 0.0687, 0.9263], ["H", "2i", 0.2385, 0.7404, 0.3145], ["H", "2i", 0.2823, 0.9889, 0.1619], ["H", "2i", 0.3999, 0.0542, 0.6727], ["H", "2i", 0.4362, 0.2383, 0.366], ["H", "2i", 0.4375, 0.4075, 0.1656], ["H", "2i", 0.4841, 0.3261, 0.9338], ["O", "2i", 0.0291, 0.6136, 0.8484], ["O", "2i", 0.1423, 0.8716, 0.7753], ["O", "2i", 0.483, 0.6336, 0.3744]]}}, "measured": ["Measured at 93 K: a = 5.765 Å, b = 9.629 Å, c = 11.290 Å, α = 108.22°, β = 100.96° and γ = 104.09° (Journal of Organic Chemistry, 2013; COD 4028035). The relaxed volume is 5.8% smaller. In the measured cell, the relaxed fractional coordinates put every atom but H within 0.09 Å of its measured place, and every H within 0.29 Å. A measured place of H is often rough, above all where it was found with X-rays, which hardly see H and put it too near the atom that it is bonded to."], "notes_on_the_results": {"notes": ["DFT reaches this structure both by itself and after a learned potential has taken the relaxation's first steps. No distortion of lower symmetry was looked for, except any that an order of spins or orbitals brings, so the crystal may be unstable against one.", "Its volume ends 6% smaller than in the measured structure from which it began. The calculation leaves out thermal and zero-point expansion.", "The strongest bonds, judged by their lengths, form separate C₃₀H₁₈O₆ groups, and the shortest contact between those is H–H at 2.26 Å. Between atoms other than H it is C–C at 3.20 Å.", "No moments survive from a start with parallel spins.", "The band gap is indirect, from a point near k = (−0.16, 0.14, 0.38) to the zone-boundary point k = (0.5, 0, −0.5). The least direct gap lies at the zone-boundary point k = (0.5, 0, −0.5). Here k is in the reciprocal axes of the conventional cell."]}, "run_times": {"relaxation_and_ground_state": ["The learned potential PET-MAD, first guess at the structure, which DFT may not use (54 atoms): 41 s on 4 vCPUs (AMD EPYC).", "r²SCAN+rVV10 single point, 2 runs (54 atoms, 24 k-points, spin-polarised): 11 to 17 s each on 16 vCPUs.", "r²SCAN+rVV10 relaxation, 4 runs (54 atoms): from 14 s (12 k-points, 9 steps) to 27 s (24 k-points, 13 steps) on 16 vCPUs (AMD EPYC), summing to 86 s.", "r²SCAN+rVV10 single point with band energies, 2 runs (54 atoms, 24 k-points): 12 s (bands at 16 k-points) and 18 s (bands at 70 k-points) on 16 vCPUs (AMD EPYC).", "Together these used 41 vCPU-minutes."]}}